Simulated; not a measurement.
{"property": "hyperfine couplings of a paramagnetic defect, as ESR and ENDOR would see them", "host": "silicon", "formula": "Si", "defect": "an interstitial Si", "symbol": "Si_i", "charge": 1, "spin_S": "1/2", "method": "Every coupling is calculated by DFT, and not measured, in the plane-wave PAW program VASP 6.6.1 (a patched build), with the tensors as in Szász, Hornos, Marsman and Gali (Phys. Rev. B 88, 075202). Each is under its method's name: the screened hybrid HSE06; DD-PBE0, an unscreened hybrid with a share of 1/ε∞ = 0.089 of exact exchange (with ε∞ from HSE06 in our DFT code); the meta-GGA r²SCAN; or the GGA PBEsol. With less exact exchange a trapped carrier tends to spread further. The cell has 216 sites, on r²SCAN's lattice from our DFT code, with the Γ point alone, a cutoff of 280 eV and the PAW files Si_GW. The starting structure and the spin came from an earlier search over sites, shapes and spins, in r²SCAN and HSE06 in our DFT code. HSE06 relaxed it at that spin, aiming at forces under 0.05 eV/Å. Each method was then made self-consistent at that one structure and spin, from HSE06's orbitals. To show the one k-point's error, which is probably smaller in the hybrids, PBEsol was also run on a 2×2×2 Monkhorst–Pack mesh. It leaves out the frozen core's polarisation at Si. The calculation is scalar-relativistic, with no spin–orbit coupling, and so has no g shift and no orbital term. It has no vibrations either. Nuclear spins, moments and abundances are from EasySpin's table, after Stone (IAEA INDC(NDS)-0658 and 0650).", "lab_check": "For nuclei other than transition-metal guests' own, the method passed its check against 73 measured couplings of 45 centres: HSE06's median error in a coupling's size was 7%, with 65 within 30%. DD-PBE0's was 7%, r²SCAN's 10% and PBEsol's 19%. HSE06's median error in 16 measured quadrupole couplings' sizes was 8%, and 58 of 71 centres had the point group of their source's model. Signs weren't checked, and many of the measured values were read from abstracts or from others' tables. Another 8 measured centres have no finished calculation.", "known_error": "In tests in HSE06 on a few centres, the largest coupling of the atom with the most spin changed by up to 7% in a cell twice as large (5 centres, in SiC, AlN, Si₃N₄ and HfO₂), by up to 3% with a higher cutoff and finer grids (9 centres), and by under 1% when relaxed further (10). In the first two of those tests, weaker couplings changed by up to 11% and 6%. All of those were at the Γ point. For five more centres in smaller cells of InGaZnO₄, In₂O₃ and ZnO, three of them at a mean-value point, the higher cutoff and finer grids changed none by over 4%. In narrower gaps the spin reaches further, and the errors are larger: for Se⁺ in Si, in PBEsol, 512 sites on a mesh changed the nearest Si's coupling by about 20%, and a weaker one by over a factor of two. Each PAW file was tested on a few small radicals or free ions, against all-electron X2C in PySCF in the same functional, with the coupling's operator by our own code. Each isotope below has VASP's error in a for the worst test with s-like spin, and for the worst with pure p or d spin, whose a comes from polarisation alone, where there was such a test. Those errors are percentages of the all-electron HSE06 value, and a positive one lies on the side away from zero. With p or d spin, much of r²SCAN's and PBEsol's difference from HSE06 in a is this error in the core's treatment, so b and the atoms' spins compare the functionals more fairly. The field gradients weren't tested in that way. Quadrupole couplings of B, Zn, Ga, Ge and In may be somewhat off. Searching 61 defects again, with three times the random moves, found a lower state at 7 of their 183 stable charges (4%).", "definitions": "Couplings are for H = S·A·I, with the state's whole spin S, and include the sign of the isotope's magnetic moment. The isotropic part a is the contact term. The axial part b is half of the dipolar principal value of largest size, so an axial tensor has a + 2b along its axis and a − b across it. At g = 2, 28.0 MHz splits a line by 1 mT. Vzz is the electric field gradient's principal value of largest size, and η is |Vxx − Vyy|/|Vzz|. In the methods other than HSE06, b and Vzz are from the principal values whose axes lie nearest to HSE06's. An atom's spin is the net spin, in electrons, of all the space that is nearer to it than to any other atom, so a vacancy's is shared among its neighbours. The parts by angular momentum are those within its PAW sphere, which misses much of a diffuse orbital and can take in some of a neighbour's. Places are in Å from the defect's middle. They and the axes are in the Cartesian frame of the primitive cell below. A small v is a vacancy.", "notes": ["In the search this charge was never the lowest, at any Fermi level in the gap, so it would be seen only out of equilibrium, as after light or irradiation."], "structure_in_HSE06": {"in_words": "One Si lies between the sites, with 10 Si at 2.41 to 3.08 Å.", "atoms_as_element_x_y_z_spin": ["Si 0.00 0.00 0.00 0.25", "Si 1.77 1.15 1.16 0.04", "Si -1.16 1.15 -1.77 0.04", "Si -1.16 -1.78 1.15 0.04", "Si 0.26 2.48 -0.26 0.03", "Si 0.26 -0.27 2.50 0.03", "Si -2.50 -0.27 -0.26 0.03", "Si 1.61 -1.62 -1.61 0.01", "Si 0.26 -0.28 -3.04 0.02", "Si 3.04 -0.28 -0.26 0.02", "Si 0.27 -3.05 -0.27 0.02"]}, "spin_on_all_atoms_by_element": {"HSE06": {"Si": 1.0}, "DD-PBE0": {"Si": 1.0}, "r²SCAN": {"Si": 1.0}, "PBEsol": {"Si": 1.0}, "PBEsol on the mesh": {"Si": 1.0}}, "isotopes": {"²⁹Si": {"I": "1/2", "γ/2π_MHz/T": -8.465, "natural_abundance_percent": 4.6832, "tests_on_radicals": {"with s-like spin": {"all_electron_a_in_HSE06_MHz": -416, "VASP's_error_percent": {"HSE06": 1, "r²SCAN": -5, "PBEsol": 2}}, "with pure p spin": {"all_electron_a_in_HSE06_MHz": -145, "VASP's_error_percent": {"HSE06": 3, "r²SCAN": -15, "PBEsol": 8}}, "VASP's_error_in_b_in_HSE06_percent": -1}}}, "about_the_shells": "No symmetry was imposed on the runs. The approximate point group has those of the crystal's operations that keep the nearby atoms within 0.07 Å (0.2 Å in a flexible network, if its bonds match), and the main spins and their couplings within 15%, in HSE06 or on a mesh if one was run. Spins and tensors are averaged over it, since the supercell and its k-point often have less symmetry than the defect. Where they split like nuclei by more than that, the group found is too low. A shell is the nuclei of one element that lie about as far from the defect's middle and whose principal values match within about 5% of the largest, by symmetry or by chance. Its values are their mean, and its place, neighbours and axis are those of one of them. Only the defect's own atoms, those with the most spin and the most strongly coupled are given, and none that lies nearly as close to the defect's image in the next cell. The values are for one frozen structure, whose spin can be gathered on fewer atoms than ESR finds. A real centre that hops or tunnels between like distortions shows their average, and one on another of the host's sites may differ.", "approximate_point_group": "C3v", "shells": [{"nucleus": "²⁹Si", "count": 1, "role": "the defect's own and the one with the most spin in HSE06", "place_Å": "0.00 0.00 0.00", "neighbours": "6 Si at 2.41 to 2.53 Å", "spin_on_each_atom": {"HSE06": 0.248, "DD-PBE0": 0.217, "r²SCAN": 0.237, "PBEsol": 0.172, "PBEsol on the mesh": 0.195}, "spin_in_its_sphere_in_HSE06": {"s": 0.011, "p": 0.087, "d": 0.006}, "isotropic_a_MHz": {"HSE06": -83.6, "DD-PBE0": -65.7, "r²SCAN": -86.4, "PBEsol": -55.5, "PBEsol on the mesh": -69.0}, "axial_b_MHz": {"HSE06": -29.7, "DD-PBE0": -25.7, "r²SCAN": -28.5, "PBEsol": -19.7, "PBEsol on the mesh": -23.0}, "principal_values_in_HSE06_MHz": [-143, -53.9, -53.9], "axis_of_b_in_HSE06": "0.58 -0.58 -0.58"}, {"nucleus": "²⁹Si", "count": 1, "place_Å": "1.61 -1.62 -1.61", "from_the_nearest_atom_with_the_most_spin_Å": 2.79, "neighbours": "4 Si at 2.38 to 2.39 Å", "spin_on_each_atom": {"HSE06": 0.013, "DD-PBE0": 0.014, "r²SCAN": 0.013, "PBEsol": 0.014, "PBEsol on the mesh": 0.015}, "spin_in_its_sphere_in_HSE06": {"s": 0.01, "p": -0.001, "d": 0.001}, "isotropic_a_MHz": {"HSE06": -92.0, "DD-PBE0": -93.1, "r²SCAN": -95.2, "PBEsol": -93.4, "PBEsol on the mesh": -94.2}, "axial_b_MHz": {"HSE06": 0.45, "DD-PBE0": 0.24, "r²SCAN": 0.62, "PBEsol": 0.0, "PBEsol on the mesh": 0.11}, "principal_values_in_HSE06_MHz": [-92.4, -92.4, -91.1], "axis_of_b_in_HSE06": "0.58 -0.58 -0.58"}, {"nucleus": "²⁹Si", "count": 3, "place_Å": "-3.83 -1.66 -1.66", "from_the_nearest_atom_with_the_most_spin_Å": 4.49, "neighbours": "4 Si at 2.35 to 2.37 Å", "spin_on_each_atom": {"HSE06": 0.026, "DD-PBE0": 0.024, "r²SCAN": 0.026, "PBEsol": 0.021, "PBEsol on the mesh": 0.022}, "spin_in_its_sphere_in_HSE06": {"s": 0.007, "p": 0.008}, "isotropic_a_MHz": {"HSE06": -59.9, "DD-PBE0": -59.1, "r²SCAN": -61.3, "PBEsol": -58.2, "PBEsol on the mesh": -53.7}, "axial_b_MHz": {"HSE06": -2.45, "DD-PBE0": -2.14, "r²SCAN": -2.29, "PBEsol": -1.68, "PBEsol on the mesh": -2.04}, "principal_values_in_HSE06_MHz": [-64.8, -57.6, -57.4], "axis_of_b_in_HSE06": "0.61 0.56 0.56"}, {"nucleus": "²⁹Si", "count": 3, "place_Å": "1.77 1.15 1.16", "from_the_nearest_atom_with_the_most_spin_Å": 2.41, "neighbours": "5 Si at 2.35 to 2.47 Å", "spin_on_each_atom": {"HSE06": 0.045, "DD-PBE0": 0.042, "r²SCAN": 0.043, "PBEsol": 0.037, "PBEsol on the mesh": 0.042}, "spin_in_its_sphere_in_HSE06": {"s": 0.005, "p": 0.01, "d": 0.003}, "isotropic_a_MHz": {"HSE06": -42.1, "DD-PBE0": -38.4, "r²SCAN": -43.3, "PBEsol": -34.6, "PBEsol on the mesh": -37.0}, "axial_b_MHz": {"HSE06": -3.26, "DD-PBE0": -3.0, "r²SCAN": -2.86, "PBEsol": -2.66, "PBEsol on the mesh": -3.02}, "principal_values_in_HSE06_MHz": [-48.6, -39.2, -38.5], "axis_of_b_in_HSE06": "0.99 -0.11 -0.11"}, {"nucleus": "²⁹Si", "count": 3, "place_Å": "0.26 -0.28 -3.04", "from_the_nearest_atom_with_the_most_spin_Å": 3.06, "neighbours": "4 Si at 2.35 to 2.38 Å", "spin_on_each_atom": {"HSE06": 0.021, "DD-PBE0": 0.021, "r²SCAN": 0.019, "PBEsol": 0.021, "PBEsol on the mesh": 0.021}, "spin_in_its_sphere_in_HSE06": {"s": 0.002, "p": 0.003, "d": 0.002}, "isotropic_a_MHz": {"HSE06": -17.8, "DD-PBE0": -16.1, "r²SCAN": -16.2, "PBEsol": -13.0, "PBEsol on the mesh": -15.5}, "axial_b_MHz": {"HSE06": -1.58, "DD-PBE0": -1.56, "r²SCAN": -1.58, "PBEsol": -1.5, "PBEsol on the mesh": -1.37}, "principal_values_in_HSE06_MHz": [-20.9, -16.3, -16.1], "axis_of_b_in_HSE06": "0.67 -0.67 -0.34"}, {"nucleus": "²⁹Si", "count": 3, "place_Å": "-3.84 -1.63 3.84", "from_the_nearest_atom_with_the_most_spin_Å": 5.68, "neighbours": "4 Si at 2.35 to 2.36 Å", "spin_on_each_atom": {"HSE06": 0.003, "DD-PBE0": 0.003, "r²SCAN": 0.003, "PBEsol": 0.004, "PBEsol on the mesh": 0.004}, "spin_in_its_sphere_in_HSE06": {"s": 0.002}, "isotropic_a_MHz": {"HSE06": -18.0, "DD-PBE0": -20.2, "r²SCAN": -19.8, "PBEsol": -23.8, "PBEsol on the mesh": -19.1}, "axial_b_MHz": {"HSE06": -0.16, "DD-PBE0": -0.18, "r²SCAN": -0.18, "PBEsol": -0.21, "PBEsol on the mesh": -0.17}, "principal_values_in_HSE06_MHz": [-18.4, -17.9, -17.8], "axis_of_b_in_HSE06": "0.71 -0.06 -0.71"}, {"nucleus": "²⁹Si", "count": 1, "caution": "Some of these results are doubtful; see the notes after them.", "place_Å": "2.99 -3.00 -2.99", "from_the_nearest_atom_with_the_most_spin_Å": 5.19, "neighbours": "4 Si at 2.35 to 2.39 Å", "spin_on_each_atom": {"HSE06": 0.016, "DD-PBE0": 0.015, "r²SCAN": 0.017, "PBEsol": 0.013, "PBEsol on the mesh": 0.015}, "spin_in_its_sphere_in_HSE06": {"s": 0.001, "p": 0.006}, "isotropic_a_MHz": {"HSE06": -10.5, "DD-PBE0": -8.09, "r²SCAN": -10.1, "PBEsol": -4.9, "PBEsol on the mesh": -12.6}, "axial_b_MHz": {"HSE06": -1.74, "DD-PBE0": -1.6, "r²SCAN": -1.79, "PBEsol": -1.25, "PBEsol on the mesh": -1.39}, "principal_values_in_HSE06_MHz": [-14.0, -8.74, -8.74], "axis_of_b_in_HSE06": "0.58 -0.58 -0.58", "notes_on_the_results": {"caution": ["Between the one k-point and the mesh, PBEsol differs by over a third in this shell's largest hyperfine coupling, so every method is rough there."]}}, {"nucleus": "²⁹Si", "count": 3, "place_Å": "0.26 -0.27 2.50", "from_the_nearest_atom_with_the_most_spin_Å": 2.52, "neighbours": "5 Si at 2.35 to 2.52 Å", "spin_on_each_atom": {"HSE06": 0.033, "DD-PBE0": 0.032, "r²SCAN": 0.032, "PBEsol": 0.03, "PBEsol on the mesh": 0.032}, "spin_in_its_sphere_in_HSE06": {"p": -0.003, "d": 0.007}, "isotropic_a_MHz": {"HSE06": -3.35, "DD-PBE0": -4.08, "r²SCAN": -4.12, "PBEsol": -4.88, "PBEsol on the mesh": -6.78}, "axial_b_MHz": {"HSE06": -0.65, "DD-PBE0": -0.55, "r²SCAN": -0.76, "PBEsol": -0.53, "PBEsol on the mesh": -0.37}, "principal_values_in_HSE06_MHz": [-4.65, -3.16, -2.24], "axis_of_b_in_HSE06": "0.63 -0.63 -0.46"}], "agreement_between_methods": {"about": "Each is against HSE06. The overlap is 1 − Σ|s − s′|/Σ(|s| + |s′|) over all atoms, and is 1 where their spins are the same. The counts and the mean are over the shells above that have a principal value of 5 MHz or more in HSE06, and the mean is of the changes' sizes, in the principal value whose axis lies nearest to that of HSE06's largest.", "DD-PBE0": {"overlap_of_the_atoms'_spins": 0.95, "shells_with_the_same_sign_of_a": "7 of 7", "same_strongest_shell": true, "mean_change_in_the_largest_principal_value_percent": 10}, "r²SCAN": {"overlap_of_the_atoms'_spins": 0.97, "shells_with_the_same_sign_of_a": "7 of 7", "same_strongest_shell": true, "mean_change_in_the_largest_principal_value_percent": 4}, "PBEsol": {"overlap_of_the_atoms'_spins": 0.87, "shells_with_the_same_sign_of_a": "7 of 7", "same_strongest_shell": true, "mean_change_in_the_largest_principal_value_percent": 23}}, "host_crystal": {"space_group": "Fd-3m", "primitive_cell_Å": ["0.0000 2.7221 -2.7221", "-2.7221 -2.7221 0.0000", "0.0000 2.7221 2.7221"], "supercell_matrix": [[-3, -6, -3], [-3, 0, 3], [-3, 0, -3]], "nearest_image_Å": 16.3}, "run_times": ["a rough start in PBEsol or PBEsol+U, an HSE06 relaxation, and the couplings in HSE06 and then in the three other methods, and in PBEsol on a mesh, in VASP (217 atoms): 3,894 s on 32 vCPUs (AMD EPYC)."]}